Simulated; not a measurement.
{"material": "amorphous SrZrO₃ on GaN", "family": "amorphous insulators on GaN and silicon carbide", "design": {"channel": "GaN", "host": "Sr", "guest": "Zr", "share": 0.5, "nitrogen": 0}, "what": "one periodic stack of amorphous SrZrO₃ and GaN(0001), with two interfaces", "formula": "Ga120Sr21Zr21H18N120O72", "method": "Quenched from the melt with the learned potential PET-MAD, and partly relaxed in r²SCAN with the channel's inner planes held. The barriers use this stack's line-up, HSE06 edges for the channel, and dielectric-dependent PBE0 edges for the vibrating glass. The channel is two mirrored halves, whose backs are capped with hydrogen and face each other across a gap.", "check_against_measurements": {"summary": "Barriers for holes were compared with 18 photoemission values from three groups, mostly of simple oxides on GaN. A change of insulator within one group's values was 0.63 eV off, against 1.03 eV for predicting no change, but among the metal oxides alone it was hardly better than predicting no change. Barriers for electrons failed the same check (1.6 eV off, no better than no change), and oxynitrides, the interface's own dipole and the other properties are unchecked.", "properties": {"barrier for holes": {"bar": "missed, with an error in a change of 0.63 eV, where 0.5 was allowed and predicting no change gives 1.03", "least_change_taken_as_resolved": "0.65 eV"}}, "failed": {"barrier for electrons": "an error in a change of 1.63 eV, against a bar of 0.50 and 1.60 for predicting no change"}}, "known_limit": "Against 12 measured cases on GaN and SiC, ten of this method's conduction edges were within about 0.8 eV, as often high as low. MgO's was about 3 eV too low, and that of an oxide of Al and Ti 1.5 eV too high. So a change in the barrier for electrons between insulators was no better than predicting none.", "caveats": ["By our own rule, a cell is partly crystallised if its cations' strongest Bragg peak is over half a perfect crystal's. Glassy ones have 0.15 to 0.4 of it, and some lie between.", "The hybrid's gaps of these glasses can miss those of real films by about 2 eV either way. Silica's is 9.9 eV against a measured 8.9 (Afanas'ev and Stesmans, 2000), and MgO's barriers on GaN are 2.3 eV for holes and 0.1 for electrons, against a measured 1.2 and 2.8 (Supardan and colleagues, 2019)."], "against_photoemission": "This very pair wasn't compared. In the check's ZrO₂ on GaN, the insulator's conduction edge over the channel's valence edge is 0.32 eV below one group's measured value, and the barrier for holes is 0.75 eV above one group's measured value. This design may miss by another amount.", "quench_ps": 13.8, "partly_crystallised": false, "strongest_bragg_peak_of_the_cations": 0.304, "barriers_ev": {"electrons": 1.451, "holes": 1.001}, "r2scan_gap_at_one_k_point_ev": 2.203, "largest_force_left_ev_angstrom": 0.091, "structure_from_learned_potential": {"lattice_angstrom": [[9.567, 5.524, 0.0], [-9.567, 5.524, 0.0], [0.0, 0.0, 48.913]], "sites_fractional": [["Ga", 0.0064, 0.5025, 0.5742], ["Ga", 0.1653, 0.8359, 0.5753], ["Ga", 0.0039, 0.008, 0.5744], ["Ga", 0.1738, 0.3374, 0.5737], ["Ga", 0.3377, 0.67, 0.5719], ["Ga", 0.3371, 0.1657, 0.5731], ["Ga", 0.5039, 0.5045, 0.5725], ["Ga", 0.6741, 0.8402, 0.5737], ["Ga", 0.501, 0.9985, 0.5744], ["Ga", 0.6684, 0.3339, 0.5647], ["Ga", 0.8332, 0.6663, 0.5756], ["Ga", 0.8416, 0.1709, 0.5749], ["N", 0.1684, 0.6706, 0.5606], ["N", 0.3348, 0.9984, 0.561], ["N", 0.1737, 0.1704, 0.5603], ["N", 0.3365, 0.5031, 0.5597], ["N", 0.505, 0.8368, 0.5603], ["N", 0.5018, 0.3349, 0.5593], ["N", 0.6705, 0.6708, 0.5606], ["N", 0.8377, 0.006, 0.56], ["N", 0.6702, 0.1664, 0.5609], ["N", 0.8382, 0.501, 0.5605], ["N", 0.9997, 0.8359, 0.5618], ["N", 0.0056, 0.3369, 0.561], ["Ga", 0.167, 0.6678, 0.5207], ["Ga", 0.3331, 0.999, 0.5209], ["Ga", 0.1669, 0.1669, 0.5206], ["Ga", 0.3331, 0.5001, 0.5202], ["Ga", 0.501, 0.8337, 0.5205], ["Ga", 0.4978, 0.3334, 0.5192], ["Ga", 0.6677, 0.6679, 0.5209], ["Ga", 0.8342, 0.0006, 0.5206], ["Ga", 0.6673, 0.1638, 0.5199], ["Ga", 0.8368, 0.5032, 0.5198], ["Ga", 0.0004, 0.8343, 0.5215], ["Ga", 0.0008, 0.3337, 0.5209], ["N", 0.0, 0.5, 0.5074], ["N", 0.1667, 0.8333, 0.5074], ["N", 0.0, 0.0, 0.5074], ["N", 0.1667, 0.3333, 0.5074], ["N", 0.3333, 0.6667, 0.5074], ["N", 0.3333, 0.1667, 0.5074], ["N", 0.5, 0.5, 0.5074], ["N", 0.6667, 0.8333, 0.5074], ["N", 0.5, 0.0, 0.5074], ["N", 0.6667, 0.3333, 0.5074], ["N", 0.8333, 0.6667, 0.5074], ["N", 0.8333, 0.1667, 0.5074], ["Ga", 0.0, 0.5, 0.4674], ["Ga", 0.1667, 0.8333, 0.4674], ["Ga", 0.0, 0.0, 0.4674], ["Ga", 0.1667, 0.3333, 0.4674], ["Ga", 0.3333, 0.6667, 0.4674], ["Ga", 0.3333, 0.1667, 0.4674], ["Ga", 0.5, 0.5, 0.4674], ["Ga", 0.6667, 0.8333, 0.4674], ["Ga", 0.5, 0.0, 0.4674], ["Ga", 0.6667, 0.3333, 0.4674], ["Ga", 0.8333, 0.6667, 0.4674], ["Ga", 0.8333, 0.1667, 0.4674], ["N", 0.1667, 0.6667, 0.4543], ["N", 0.3333, 1.0, 0.4543], ["N", 0.1667, 0.1667, 0.4543], ["N", 0.3333, 0.5, 0.4543], ["N", 0.5, 0.8333, 0.4543], ["N", 0.5, 0.3333, 0.4543], ["N", 0.6667, 0.6667, 0.4543], ["N", 0.8333, 1.0, 0.4543], ["N", 0.6667, 0.1667, 0.4543], ["N", 0.8333, 0.5, 0.4543], ["N", 0.0, 0.8333, 0.4543], ["N", 1.0, 0.3333, 0.4543], ["Ga", 0.1667, 0.6667, 0.4143], ["Ga", 0.3333, 1.0, 0.4143], ["Ga", 0.1667, 0.1667, 0.4143], ["Ga", 0.3333, 0.5, 0.4143], ["Ga", 0.5, 0.8333, 0.4143], ["Ga", 0.5, 0.3333, 0.4143], ["Ga", 0.6667, 0.6667, 0.4143], ["Ga", 0.8333, 1.0, 0.4143], ["Ga", 0.6667, 0.1667, 0.4143], ["Ga", 0.8333, 0.5, 0.4143], ["Ga", 0.0, 0.8333, 0.4143], ["Ga", 1.0, 0.3333, 0.4143], ["N", 0.0, 0.5, 0.4012], ["N", 0.1667, 0.8333, 0.4012], ["N", 0.0, 0.0, 0.4012], ["N", 0.1667, 0.3333, 0.4012], ["N", 0.3333, 0.6667, 0.4012], ["N", 0.3333, 0.1667, 0.4012], ["N", 0.5, 0.5, 0.4012], ["N", 0.6667, 0.8333, 0.4012], ["N", 0.5, 0.0, 0.4012], ["N", 0.6667, 0.3333, 0.4012], ["N", 0.8333, 0.6667, 0.4012], ["N", 0.8333, 0.1667, 0.4012], ["Ga", 0.0, 0.5, 0.3612], ["Ga", 0.1667, 0.8333, 0.3612], ["Ga", 0.0, 0.0, 0.3612], ["Ga", 0.1667, 0.3333, 0.3612], ["Ga", 0.3333, 0.6667, 0.3612], ["Ga", 0.3333, 0.1667, 0.3612], ["Ga", 0.5, 0.5, 0.3612], ["Ga", 0.6667, 0.8333, 0.3612], ["Ga", 0.5, 0.0, 0.3612], ["Ga", 0.6667, 0.3333, 0.3612], ["Ga", 0.8333, 0.6667, 0.3612], ["Ga", 0.8333, 0.1667, 0.3612], ["N", 0.1667, 0.6667, 0.3481], ["N", 0.3333, 1.0, 0.3481], ["N", 0.1667, 0.1667, 0.3481], ["N", 0.3333, 0.5, 0.3481], ["N", 0.5, 0.8333, 0.3481], ["N", 0.5, 0.3333, 0.3481], ["N", 0.6667, 0.6667, 0.3481], ["N", 0.8333, 1.0, 0.3481], ["N", 0.6667, 0.1667, 0.3481], ["N", 0.8333, 0.5, 0.3481], ["N", 0.0, 0.8333, 0.3481], ["N", 1.0, 0.3333, 0.3481], ["H", 0.3333, 1.0, 0.3273], ["H", 0.1667, 0.1667, 0.3273], ["H", 0.3333, 0.5, 0.3273], ["H", 0.5, 0.8333, 0.3273], ["H", 0.6667, 0.6667, 0.3273], ["H", 0.6667, 0.1667, 0.3273], ["H", 0.8333, 0.5, 0.3273], ["H", 0.0, 0.8333, 0.3273], ["H", 1.0, 0.3333, 0.3273], ["Ga", 0.9929, 0.494, 0.0018], ["Ga", 0.1671, 0.8431, 0.004], ["Ga", 0.9973, 0.0013, 0.9986], ["Ga", 0.1626, 0.3322, 0.9994], ["Ga", 0.3192, 0.6701, 0.9973], ["Ga", 0.3329, 0.1697, 0.9992], ["Ga", 0.4979, 0.5036, 0.9979], ["Ga", 0.6577, 0.8352, 0.999], ["Ga", 0.4966, 0.003, 0.0021], ["Ga", 0.6599, 0.3338, 0.0014], ["Ga", 0.8426, 0.6672, 0.9988], ["Ga", 0.8293, 0.1687, 0.0008], ["N", 0.1568, 0.667, 0.0138], ["N", 0.335, 0.0078, 0.015], ["N", 0.1647, 0.1666, 0.0124], ["N", 0.3298, 0.5051, 0.0108], ["N", 0.4898, 0.8304, 0.0127], ["N", 0.4955, 0.338, 0.0132], ["N", 0.6697, 0.6701, 0.0101], ["N", 0.8283, 0.0001, 0.0123], ["N", 0.6648, 0.1694, 0.0139], ["N", 0.8284, 0.4982, 0.0138], ["N", 0.9962, 0.838, 0.0138], ["N", 0.9973, 0.3308, 0.0139], ["Ga", 0.1662, 0.6663, 0.0534], ["Ga", 0.3341, 0.002, 0.0541], ["Ga", 0.1665, 0.1663, 0.0525], ["Ga", 0.333, 0.501, 0.0518], ["Ga", 0.4983, 0.8321, 0.0528], ["Ga", 0.4989, 0.3339, 0.0529], ["Ga", 0.6672, 0.6669, 0.0517], ["Ga", 0.833, 0.9997, 0.0526], ["Ga", 0.667, 0.1673, 0.0536], ["Ga", 0.8328, 0.5002, 0.0534], ["Ga", 0.9985, 0.834, 0.0534], ["Ga", 1.0, 0.3327, 0.0535], ["N", 0.0, 0.5, 0.0662], ["N", 0.1667, 0.8333, 0.0662], ["N", 0.0, 0.0, 0.0662], ["N", 0.1667, 0.3333, 0.0662], ["N", 0.3333, 0.6667, 0.0662], ["N", 0.3333, 0.1667, 0.0662], ["N", 0.5, 0.5, 0.0662], ["N", 0.6667, 0.8333, 0.0662], ["N", 0.5, 0.0, 0.0662], ["N", 0.6667, 0.3333, 0.0662], ["N", 0.8333, 0.6667, 0.0662], ["N", 0.8333, 0.1667, 0.0662], ["Ga", 0.0, 0.5, 0.1062], ["Ga", 0.1667, 0.8333, 0.1062], ["Ga", 0.0, 0.0, 0.1062], ["Ga", 0.1667, 0.3333, 0.1062], ["Ga", 0.3333, 0.6667, 0.1062], ["Ga", 0.3333, 0.1667, 0.1062], ["Ga", 0.5, 0.5, 0.1062], ["Ga", 0.6667, 0.8333, 0.1062], ["Ga", 0.5, 0.0, 0.1062], ["Ga", 0.6667, 0.3333, 0.1062], ["Ga", 0.8333, 0.6667, 0.1062], ["Ga", 0.8333, 0.1667, 0.1062], ["N", 0.1667, 0.6667, 0.1193], ["N", 0.3333, 1.0, 0.1193], ["N", 0.1667, 0.1667, 0.1193], ["N", 0.3333, 0.5, 0.1193], ["N", 0.5, 0.8333, 0.1193], ["N", 0.5, 0.3333, 0.1193], ["N", 0.6667, 0.6667, 0.1193], ["N", 0.8333, 1.0, 0.1193], ["N", 0.6667, 0.1667, 0.1193], ["N", 0.8333, 0.5, 0.1193], ["N", 0.0, 0.8333, 0.1193], ["N", 1.0, 0.3333, 0.1193], ["Ga", 0.1667, 0.6667, 0.1593], ["Ga", 0.3333, 1.0, 0.1593], ["Ga", 0.1667, 0.1667, 0.1593], ["Ga", 0.3333, 0.5, 0.1593], ["Ga", 0.5, 0.8333, 0.1593], ["Ga", 0.5, 0.3333, 0.1593], ["Ga", 0.6667, 0.6667, 0.1593], ["Ga", 0.8333, 1.0, 0.1593], ["Ga", 0.6667, 0.1667, 0.1593], ["Ga", 0.8333, 0.5, 0.1593], ["Ga", 0.0, 0.8333, 0.1593], ["Ga", 1.0, 0.3333, 0.1593], ["N", 0.0, 0.5, 0.1724], ["N", 0.1667, 0.8333, 0.1724], ["N", 0.0, 0.0, 0.1724], ["N", 0.1667, 0.3333, 0.1724], ["N", 0.3333, 0.6667, 0.1724], ["N", 0.3333, 0.1667, 0.1724], ["N", 0.5, 0.5, 0.1724], ["N", 0.6667, 0.8333, 0.1724], ["N", 0.5, 0.0, 0.1724], ["N", 0.6667, 0.3333, 0.1724], ["N", 0.8333, 0.6667, 0.1724], ["N", 0.8333, 0.1667, 0.1724], ["Ga", 0.0, 0.5, 0.2124], ["Ga", 0.1667, 0.8333, 0.2124], ["Ga", 0.0, 0.0, 0.2124], ["Ga", 0.1667, 0.3333, 0.2124], ["Ga", 0.3333, 0.6667, 0.2124], ["Ga", 0.3333, 0.1667, 0.2124], ["Ga", 0.5, 0.5, 0.2124], ["Ga", 0.6667, 0.8333, 0.2124], ["Ga", 0.5, 0.0, 0.2124], ["Ga", 0.6667, 0.3333, 0.2124], ["Ga", 0.8333, 0.6667, 0.2124], ["Ga", 0.8333, 0.1667, 0.2124], ["N", 0.1667, 0.6667, 0.2255], ["N", 0.3333, 1.0, 0.2255], ["N", 0.1667, 0.1667, 0.2255], ["N", 0.3333, 0.5, 0.2255], ["N", 0.5, 0.8333, 0.2255], ["N", 0.5, 0.3333, 0.2255], ["N", 0.6667, 0.6667, 0.2255], ["N", 0.8333, 1.0, 0.2255], ["N", 0.6667, 0.1667, 0.2255], ["N", 0.8333, 0.5, 0.2255], ["N", 0.0, 0.8333, 0.2255], ["N", 1.0, 0.3333, 0.2255], ["H", 0.3333, 1.0, 0.2463], ["H", 0.1667, 0.1667, 0.2463], ["H", 0.3333, 0.5, 0.2463], ["H", 0.5, 0.8333, 0.2463], ["H", 0.6667, 0.6667, 0.2463], ["H", 0.6667, 0.1667, 0.2463], ["H", 0.8333, 0.5, 0.2463], ["H", 0.0, 0.8333, 0.2463], ["H", 1.0, 0.3333, 0.2463], ["O", 0.0434, 0.758, 0.7713], ["O", 0.7559, 0.2038, 0.9123], ["Sr", 0.2939, 0.4617, 0.8029], ["O", 0.7634, 0.6975, 0.8898], ["O", 0.0981, 0.0513, 0.7904], ["Sr", 0.2957, 0.8247, 0.8733], ["O", 0.4923, 0.4953, 0.9599], ["Sr", 0.8158, 0.5539, 0.7612], ["O", 0.3871, 0.1514, 0.9111], ["O", 0.7657, 0.6391, 0.8036], ["O", 0.2087, 0.9917, 0.8465], ["O", 0.0055, 0.0365, 0.6108], ["O", 0.6562, 0.6077, 0.7267], ["O", 0.2196, 0.372, 0.7203], ["Sr", 0.504, 0.2177, 0.7522], ["O", 0.9842, 0.0036, 0.9605], ["O", 0.3717, 0.4659, 0.664], ["O", 0.3182, 0.9881, 0.7319], ["O", 0.0484, 0.3498, 0.6671], ["O", 0.2243, 0.6533, 0.6691], ["Sr", 0.7905, 0.4307, 0.6347], ["O", 0.8028, 0.9892, 0.9189], ["Zr", 0.6425, 0.0045, 0.9379], ["O", 0.6788, 0.4097, 0.9131], ["O", 0.1861, 0.8723, 0.9669], ["Zr", 0.4661, 0.1154, 0.6413], ["Sr", 0.5063, 0.6082, 0.8761], ["O", 0.5091, 0.5591, 0.8293], ["Sr", 0.5729, 0.1965, 0.8802], ["Sr", 0.6569, 0.7829, 0.8007], ["O", 0.4512, 0.2684, 0.8394], ["Zr", 0.8404, 0.5741, 0.884], ["O", 0.8664, 0.9455, 0.8322], ["O", 0.1725, 0.2427, 0.8316], ["O", 0.0182, 0.5156, 0.6124], ["Sr", 0.5201, 0.6744, 0.6388], ["O", 0.9363, 0.1644, 0.7272], ["Zr", 0.2357, 0.4859, 0.6859], ["O", 0.01, 0.6563, 0.861], ["O", 0.9576, 0.5313, 0.9136], ["O", 0.1347, 0.3104, 0.9622], ["Sr", 0.2423, 0.2065, 0.8804], ["Zr", 0.6234, 0.4601, 0.8229], ["O", 0.106, 0.0444, 0.7343], ["O", 0.8194, 0.1758, 0.9616], ["Zr", 0.9799, 0.1582, 0.9397], ["Zr", 0.3509, 0.3266, 0.6333], ["O", 0.6394, 0.9956, 0.7288], ["Sr", 0.779, 0.0273, 0.8711], ["Sr", 0.7077, 0.8483, 0.7024], ["O", 0.569, 0.8812, 0.6656], ["O", 0.6355, 0.3539, 0.7918], ["Sr", 0.8279, 0.2653, 0.6937], ["Zr", 0.3409, 0.9938, 0.9383], ["Sr", 0.6556, 0.1604, 0.8172], ["Zr", 0.4928, 0.344, 0.9361], ["O", 0.4151, 0.412, 0.9063], ["Zr", 0.6289, 0.4909, 0.6891], ["Zr", 0.9684, 0.1341, 0.8142], ["Zr", 0.8088, 0.3645, 0.938], ["Sr", 0.402, 0.864, 0.7024], ["Sr", 0.9874, 0.8042, 0.8241], ["O", 0.3465, 0.0532, 0.7884], ["Zr", 0.1842, 0.6757, 0.6298], ["O", 0.6665, 0.1792, 0.6535], ["O", 0.6983, 0.6729, 0.669], ["Zr", 0.0862, 0.6818, 0.947], ["O", 0.1866, 0.3327, 0.6114], ["O", 0.8538, 0.1858, 0.6126], ["O", 0.3701, 0.175, 0.6105], ["O", 0.2843, 0.5964, 0.8813], ["O", 0.5627, 0.0027, 0.8536], ["O", 0.1809, 0.1792, 0.6554], ["Sr", 0.275, 0.1335, 0.6966], ["O", 0.3544, 0.173, 0.9615], ["O", 0.1629, 0.8279, 0.6135], ["O", 0.3361, 0.6772, 0.6097], ["O", 0.4723, 0.3521, 0.7153], ["O", 0.5024, 0.0211, 0.9644], ["O", 0.4632, 0.6246, 0.7707], ["O", 0.4049, 0.6344, 0.7105], ["O", 0.7865, 0.4624, 0.6842], ["O", 0.4794, 0.9553, 0.9134], ["O", 0.8978, 0.2277, 0.8399], ["O", 0.7613, 0.0491, 0.7905], ["Zr", 0.121, 0.2191, 0.7495], ["O", 0.9794, 0.4736, 0.9639], ["Sr", 0.285, 0.5004, 0.9322], ["Zr", 0.176, 0.949, 0.7613], ["O", 0.3248, 0.3313, 0.7658], ["O", 0.9023, 0.6732, 0.9622], ["O", 0.4863, 0.4831, 0.6091], ["O", 0.5195, 0.0115, 0.612], ["O", 0.6351, 0.8479, 0.9616], ["Zr", 0.6884, 0.0133, 0.6371], ["Sr", 0.7883, 0.7808, 0.9382], ["Sr", 0.046, 0.4292, 0.8735], ["O", 0.2618, 0.6689, 0.9608], ["O", 0.6537, 0.3385, 0.9634], ["O", 0.3437, 0.995, 0.6683], ["O", 0.074, 0.2527, 0.9049], ["O", 0.7594, 0.295, 0.7444], ["O", 0.8576, 0.0375, 0.6597], ["Sr", 0.9066, 0.8361, 0.6387], ["O", 0.7292, 0.4323, 0.8544], ["Zr", 0.2778, 0.1312, 0.8182], ["O", 0.1859, 0.824, 0.9166], ["Zr", 0.0229, 0.1942, 0.6379], ["Zr", 0.4398, 0.5127, 0.738], ["Zr", 0.7863, 0.1351, 0.7526], ["O", 0.8188, 0.6357, 0.6117], ["O", 0.03, 0.2689, 0.7798], ["O", 0.6871, 0.8645, 0.611], ["O", 0.5095, 0.315, 0.6561]]}, "structure_after_r2scan": {"lattice_angstrom": [[9.567, 5.524, 0.0], [-9.567, 5.524, 0.0], [0.0, 0.0, 48.913]], "sites_fractional": [["Ga", 0.0085, 0.5016, 0.5746], ["Ga", 0.1669, 0.8343, 0.5755], ["Ga", 0.004, 0.0049, 0.5746], ["Ga", 0.1742, 0.3347, 0.5739], ["Ga", 0.3397, 0.6684, 0.5725], ["Ga", 0.3379, 0.1635, 0.5732], ["Ga", 0.5038, 0.5011, 0.5726], ["Ga", 0.675, 0.8379, 0.5736], ["Ga", 0.5023, 0.9971, 0.5743], ["Ga", 0.6691, 0.333, 0.5649], ["Ga", 0.834, 0.663, 0.5761], ["Ga", 0.8425, 0.1692, 0.5751], ["N", 0.1707, 0.6695, 0.5608], ["N", 0.336, 0.9967, 0.5609], ["N", 0.174, 0.1678, 0.5604], ["N", 0.3369, 0.5012, 0.5599], ["N", 0.506, 0.835, 0.5603], ["N", 0.5019, 0.3325, 0.5591], ["N", 0.6713, 0.668, 0.5608], ["N", 0.8385, 0.0046, 0.56], ["N", 0.6715, 0.1655, 0.5609], ["N", 0.8399, 0.4992, 0.5606], ["N", 0.0005, 0.8334, 0.5619], ["N", 0.0067, 0.3355, 0.5611], ["Ga", 0.1673, 0.6677, 0.521], ["Ga", 0.333, 0.9987, 0.521], ["Ga", 0.1669, 0.1665, 0.5208], ["Ga", 0.333, 0.4999, 0.5204], ["Ga", 0.501, 0.8333, 0.5207], ["Ga", 0.4978, 0.3332, 0.5193], ["Ga", 0.6678, 0.6676, 0.521], ["Ga", 0.8342, 0.0005, 0.5208], ["Ga", 0.6674, 0.1637, 0.5201], ["Ga", 0.837, 0.5031, 0.52], ["Ga", 0.0002, 0.8338, 0.5217], ["Ga", 0.001, 0.3336, 0.5211], ["N", 0.0, 0.5, 0.5074], ["N", 0.1667, 0.8333, 0.5074], ["N", 0.0, 0.0, 0.5074], ["N", 0.1667, 0.3333, 0.5074], ["N", 0.3333, 0.6667, 0.5074], ["N", 0.3333, 0.1667, 0.5074], ["N", 0.5, 0.5, 0.5074], ["N", 0.6667, 0.8333, 0.5074], ["N", 0.5, 0.0, 0.5074], ["N", 0.6667, 0.3333, 0.5074], ["N", 0.8333, 0.6667, 0.5074], ["N", 0.8333, 0.1667, 0.5074], ["Ga", 0.0, 0.5, 0.4674], ["Ga", 0.1667, 0.8333, 0.4674], ["Ga", 0.0, 0.0, 0.4674], ["Ga", 0.1667, 0.3333, 0.4674], ["Ga", 0.3333, 0.6667, 0.4674], ["Ga", 0.3333, 0.1667, 0.4674], ["Ga", 0.5, 0.5, 0.4674], ["Ga", 0.6667, 0.8333, 0.4674], ["Ga", 0.5, 0.0, 0.4674], ["Ga", 0.6667, 0.3333, 0.4674], ["Ga", 0.8333, 0.6667, 0.4674], ["Ga", 0.8333, 0.1667, 0.4674], ["N", 0.1667, 0.6667, 0.4543], ["N", 0.3333, 1.0, 0.4543], ["N", 0.1667, 0.1667, 0.4543], ["N", 0.3333, 0.5, 0.4543], ["N", 0.5, 0.8333, 0.4543], ["N", 0.5, 0.3333, 0.4543], ["N", 0.6667, 0.6667, 0.4543], ["N", 0.8333, 1.0, 0.4543], ["N", 0.6667, 0.1667, 0.4543], ["N", 0.8333, 0.5, 0.4543], ["N", 0.0, 0.8333, 0.4543], ["N", 1.0, 0.3333, 0.4543], ["Ga", 0.1667, 0.6667, 0.4143], ["Ga", 0.3333, 1.0, 0.4143], ["Ga", 0.1667, 0.1667, 0.4143], ["Ga", 0.3333, 0.5, 0.4143], ["Ga", 0.5, 0.8333, 0.4143], ["Ga", 0.5, 0.3333, 0.4143], ["Ga", 0.6667, 0.6667, 0.4143], ["Ga", 0.8333, 1.0, 0.4143], ["Ga", 0.6667, 0.1667, 0.4143], ["Ga", 0.8333, 0.5, 0.4143], ["Ga", 0.0, 0.8333, 0.4143], ["Ga", 1.0, 0.3333, 0.4143], ["N", 0.0, 0.5, 0.4012], ["N", 0.1667, 0.8333, 0.4012], ["N", 0.0, 0.0, 0.4012], ["N", 0.1667, 0.3333, 0.4012], ["N", 0.3333, 0.6667, 0.4012], ["N", 0.3333, 0.1667, 0.4012], ["N", 0.5, 0.5, 0.4012], ["N", 0.6667, 0.8333, 0.4012], ["N", 0.5, 0.0, 0.4012], ["N", 0.6667, 0.3333, 0.4012], ["N", 0.8333, 0.6667, 0.4012], ["N", 0.8333, 0.1667, 0.4012], ["Ga", 0.0, 0.5, 0.3612], ["Ga", 0.1667, 0.8333, 0.3612], ["Ga", 0.0, 0.0, 0.3612], ["Ga", 0.1667, 0.3333, 0.3612], ["Ga", 0.3333, 0.6667, 0.3612], ["Ga", 0.3333, 0.1667, 0.3612], ["Ga", 0.5, 0.5, 0.3612], ["Ga", 0.6667, 0.8333, 0.3612], ["Ga", 0.5, 0.0, 0.3612], ["Ga", 0.6667, 0.3333, 0.3612], ["Ga", 0.8333, 0.6667, 0.3612], ["Ga", 0.8333, 0.1667, 0.3612], ["N", 0.1667, 0.6667, 0.3481], ["N", 0.3333, 1.0, 0.3481], ["N", 0.1667, 0.1667, 0.3481], ["N", 0.3333, 0.5, 0.3481], ["N", 0.5, 0.8333, 0.3481], ["N", 0.5, 0.3333, 0.3481], ["N", 0.6667, 0.6667, 0.3481], ["N", 0.8333, 1.0, 0.3481], ["N", 0.6667, 0.1667, 0.3481], ["N", 0.8333, 0.5, 0.3481], ["N", 0.0, 0.8333, 0.3481], ["N", 1.0, 0.3333, 0.3481], ["H", 0.3333, 1.0, 0.3273], ["H", 0.1667, 0.1667, 0.3273], ["H", 0.3333, 0.5, 0.3273], ["H", 0.5, 0.8333, 0.3273], ["H", 0.6667, 0.6667, 0.3273], ["H", 0.6667, 0.1667, 0.3273], ["H", 0.8333, 0.5, 0.3273], ["H", 0.0, 0.8333, 0.3273], ["H", 1.0, 0.3333, 0.3273], ["Ga", 0.9933, 0.492, 0.002], ["Ga", 0.1676, 0.8415, 0.0039], ["Ga", 0.9978, 0.9995, 0.9987], ["Ga", 0.1623, 0.3301, 0.9994], ["Ga", 0.3197, 0.6677, 0.9971], ["Ga", 0.3334, 0.1677, 0.9992], ["Ga", 0.4977, 0.501, 0.9979], ["Ga", 0.6582, 0.8331, 0.9989], ["Ga", 0.4974, 0.0016, 0.002], ["Ga", 0.6605, 0.3325, 0.0014], ["Ga", 0.8435, 0.6655, 0.9989], ["Ga", 0.83, 0.167, 0.0007], ["N", 0.1575, 0.6656, 0.0138], ["N", 0.3356, 0.0063, 0.0149], ["N", 0.1653, 0.1649, 0.0124], ["N", 0.3298, 0.5032, 0.0109], ["N", 0.4904, 0.829, 0.0127], ["N", 0.496, 0.336, 0.0133], ["N", 0.6702, 0.6681, 0.0102], ["N", 0.8288, 0.9986, 0.0124], ["N", 0.6656, 0.1679, 0.0139], ["N", 0.8291, 0.4968, 0.014], ["N", 0.9973, 0.8366, 0.0139], ["N", 0.9976, 0.3291, 0.0141], ["Ga", 0.1662, 0.6662, 0.0533], ["Ga", 0.3343, 0.0019, 0.054], ["Ga", 0.1666, 0.1661, 0.0524], ["Ga", 0.333, 0.5008, 0.0518], ["Ga", 0.4982, 0.8319, 0.0526], ["Ga", 0.4989, 0.3337, 0.0529], ["Ga", 0.6674, 0.6666, 0.0516], ["Ga", 0.8329, 0.9996, 0.0525], ["Ga", 0.667, 0.1671, 0.0535], ["Ga", 0.8328, 0.5, 0.0534], ["Ga", 0.9987, 0.8339, 0.0533], ["Ga", 1.0, 0.3324, 0.0535], ["N", 0.0, 0.5, 0.0662], ["N", 0.1667, 0.8333, 0.0662], ["N", 0.0, 0.0, 0.0662], ["N", 0.1667, 0.3333, 0.0662], ["N", 0.3333, 0.6667, 0.0662], ["N", 0.3333, 0.1667, 0.0662], ["N", 0.5, 0.5, 0.0662], ["N", 0.6667, 0.8333, 0.0662], ["N", 0.5, 0.0, 0.0662], ["N", 0.6667, 0.3333, 0.0662], ["N", 0.8333, 0.6667, 0.0662], ["N", 0.8333, 0.1667, 0.0662], ["Ga", 0.0, 0.5, 0.1062], ["Ga", 0.1667, 0.8333, 0.1062], ["Ga", 0.0, 0.0, 0.1062], ["Ga", 0.1667, 0.3333, 0.1062], ["Ga", 0.3333, 0.6667, 0.1062], ["Ga", 0.3333, 0.1667, 0.1062], ["Ga", 0.5, 0.5, 0.1062], ["Ga", 0.6667, 0.8333, 0.1062], ["Ga", 0.5, 0.0, 0.1062], ["Ga", 0.6667, 0.3333, 0.1062], ["Ga", 0.8333, 0.6667, 0.1062], ["Ga", 0.8333, 0.1667, 0.1062], ["N", 0.1667, 0.6667, 0.1193], ["N", 0.3333, 1.0, 0.1193], ["N", 0.1667, 0.1667, 0.1193], ["N", 0.3333, 0.5, 0.1193], ["N", 0.5, 0.8333, 0.1193], ["N", 0.5, 0.3333, 0.1193], ["N", 0.6667, 0.6667, 0.1193], ["N", 0.8333, 1.0, 0.1193], ["N", 0.6667, 0.1667, 0.1193], ["N", 0.8333, 0.5, 0.1193], ["N", 0.0, 0.8333, 0.1193], ["N", 1.0, 0.3333, 0.1193], ["Ga", 0.1667, 0.6667, 0.1593], ["Ga", 0.3333, 1.0, 0.1593], ["Ga", 0.1667, 0.1667, 0.1593], ["Ga", 0.3333, 0.5, 0.1593], ["Ga", 0.5, 0.8333, 0.1593], ["Ga", 0.5, 0.3333, 0.1593], ["Ga", 0.6667, 0.6667, 0.1593], ["Ga", 0.8333, 1.0, 0.1593], ["Ga", 0.6667, 0.1667, 0.1593], ["Ga", 0.8333, 0.5, 0.1593], ["Ga", 0.0, 0.8333, 0.1593], ["Ga", 1.0, 0.3333, 0.1593], ["N", 0.0, 0.5, 0.1724], ["N", 0.1667, 0.8333, 0.1724], ["N", 0.0, 0.0, 0.1724], ["N", 0.1667, 0.3333, 0.1724], ["N", 0.3333, 0.6667, 0.1724], ["N", 0.3333, 0.1667, 0.1724], ["N", 0.5, 0.5, 0.1724], ["N", 0.6667, 0.8333, 0.1724], ["N", 0.5, 0.0, 0.1724], ["N", 0.6667, 0.3333, 0.1724], ["N", 0.8333, 0.6667, 0.1724], ["N", 0.8333, 0.1667, 0.1724], ["Ga", 0.0, 0.5, 0.2124], ["Ga", 0.1667, 0.8333, 0.2124], ["Ga", 0.0, 0.0, 0.2124], ["Ga", 0.1667, 0.3333, 0.2124], ["Ga", 0.3333, 0.6667, 0.2124], ["Ga", 0.3333, 0.1667, 0.2124], ["Ga", 0.5, 0.5, 0.2124], ["Ga", 0.6667, 0.8333, 0.2124], ["Ga", 0.5, 0.0, 0.2124], ["Ga", 0.6667, 0.3333, 0.2124], ["Ga", 0.8333, 0.6667, 0.2124], ["Ga", 0.8333, 0.1667, 0.2124], ["N", 0.1667, 0.6667, 0.2255], ["N", 0.3333, 1.0, 0.2255], ["N", 0.1667, 0.1667, 0.2255], ["N", 0.3333, 0.5, 0.2255], ["N", 0.5, 0.8333, 0.2255], ["N", 0.5, 0.3333, 0.2255], ["N", 0.6667, 0.6667, 0.2255], ["N", 0.8333, 1.0, 0.2255], ["N", 0.6667, 0.1667, 0.2255], ["N", 0.8333, 0.5, 0.2255], ["N", 0.0, 0.8333, 0.2255], ["N", 1.0, 0.3333, 0.2255], ["H", 0.3333, 1.0, 0.2463], ["H", 0.1667, 0.1667, 0.2463], ["H", 0.3333, 0.5, 0.2463], ["H", 0.5, 0.8333, 0.2463], ["H", 0.6667, 0.6667, 0.2463], ["H", 0.6667, 0.1667, 0.2463], ["H", 0.8333, 0.5, 0.2463], ["H", 0.0, 0.8333, 0.2463], ["H", 1.0, 0.3333, 0.2463], ["O", 0.0472, 0.7439, 0.7714], ["O", 0.7531, 0.1979, 0.9127], ["Sr", 0.2926, 0.4471, 0.8027], ["O", 0.7678, 0.6936, 0.889], ["O", 0.0933, 0.0253, 0.7924], ["Sr", 0.2912, 0.8134, 0.8732], ["O", 0.4902, 0.4892, 0.9601], ["Sr", 0.8173, 0.5367, 0.7623], ["O", 0.3878, 0.1473, 0.9113], ["O", 0.7639, 0.6232, 0.8042], ["O", 0.2076, 0.9771, 0.8478], ["O", 0.0035, 0.027, 0.6111], ["O", 0.6551, 0.5913, 0.7271], ["O", 0.2159, 0.3756, 0.7211], ["Sr", 0.5024, 0.2064, 0.7525], ["O", 0.9833, 0.9972, 0.9607], ["O", 0.3651, 0.4586, 0.6627], ["O", 0.3191, 0.9772, 0.7322], ["O", 0.0475, 0.3416, 0.667], ["O", 0.2189, 0.6478, 0.67], ["Sr", 0.8007, 0.4233, 0.6363], ["O", 0.8023, 0.9834, 0.9189], ["Zr", 0.643, 0.0001, 0.938], ["O", 0.6804, 0.4079, 0.9134], ["O", 0.1883, 0.8671, 0.967], ["Zr", 0.4664, 0.1083, 0.6412], ["Sr", 0.5068, 0.6035, 0.8759], ["O", 0.5057, 0.5457, 0.8294], ["Sr", 0.571, 0.1861, 0.8801], ["Sr", 0.6541, 0.7649, 0.8007], ["O", 0.4471, 0.2555, 0.8403], ["Zr", 0.8408, 0.5661, 0.884], ["O", 0.8619, 0.9292, 0.8325], ["O", 0.1702, 0.2273, 0.8311], ["O", 0.0262, 0.5163, 0.6126], ["Sr", 0.5294, 0.6652, 0.6388], ["O", 0.9362, 0.1497, 0.7263], ["Zr", 0.2352, 0.4825, 0.6856], ["O", 0.0098, 0.6421, 0.8609], ["O", 0.9586, 0.5254, 0.9138], ["O", 0.1315, 0.3044, 0.9624], ["Sr", 0.245, 0.2038, 0.8803], ["Zr", 0.62, 0.4456, 0.8237], ["O", 0.1097, 0.0363, 0.7351], ["O", 0.8199, 0.1706, 0.9618], ["Zr", 0.979, 0.1511, 0.9397], ["Zr", 0.3501, 0.3185, 0.6333], ["O", 0.6426, 0.9896, 0.7274], ["Sr", 0.7769, 0.0139, 0.8708], ["Sr", 0.7015, 0.8311, 0.7024], ["O", 0.5685, 0.8704, 0.6648], ["O", 0.63, 0.3381, 0.7927], ["Sr", 0.8251, 0.2431, 0.6939], ["Zr", 0.3413, 0.9883, 0.9381], ["Sr", 0.6517, 0.1411, 0.8161], ["Zr", 0.4932, 0.3396, 0.9361], ["O", 0.4161, 0.4081, 0.9064], ["Zr", 0.6296, 0.4769, 0.6898], ["Zr", 0.9657, 0.1145, 0.8139], ["Zr", 0.8085, 0.3605, 0.9382], ["Sr", 0.4033, 0.856, 0.7025], ["Sr", 0.9854, 0.7907, 0.8243], ["O", 0.3472, 0.0409, 0.7889], ["Zr", 0.1917, 0.676, 0.6302], ["O", 0.6648, 0.1693, 0.6537], ["O", 0.7034, 0.6593, 0.6696], ["Zr", 0.0863, 0.6767, 0.9472], ["O", 0.1859, 0.3247, 0.6113], ["O", 0.8543, 0.1824, 0.6128], ["O", 0.3722, 0.1689, 0.6104], ["O", 0.2824, 0.5852, 0.8814], ["O", 0.5617, 0.9918, 0.8535], ["O", 0.18, 0.1683, 0.6553], ["Sr", 0.274, 0.1182, 0.6964], ["O", 0.3552, 0.1687, 0.9616], ["O", 0.1664, 0.8257, 0.6136], ["O", 0.3421, 0.6733, 0.6103], ["O", 0.4658, 0.3383, 0.715], ["O", 0.5031, 0.0165, 0.9645], ["O", 0.461, 0.6106, 0.7703], ["O", 0.4156, 0.6292, 0.7089], ["O", 0.7836, 0.4427, 0.6861], ["O", 0.4794, 0.9494, 0.9136], ["O", 0.8962, 0.2104, 0.8393], ["O", 0.7569, 0.0267, 0.79], ["Zr", 0.1208, 0.212, 0.7482], ["O", 0.9778, 0.4692, 0.9643], ["Sr", 0.2807, 0.4921, 0.9315], ["Zr", 0.177, 0.937, 0.762], ["O", 0.3223, 0.3186, 0.7651], ["O", 0.9038, 0.6704, 0.9625], ["O", 0.4867, 0.4742, 0.609], ["O", 0.5216, 0.0069, 0.6117], ["O", 0.6365, 0.8427, 0.9615], ["Zr", 0.6876, 0.005, 0.6369], ["Sr", 0.789, 0.7745, 0.9377], ["Sr", 0.043, 0.4177, 0.8728], ["O", 0.2608, 0.6616, 0.9609], ["O", 0.6545, 0.3355, 0.9637], ["O", 0.3431, 0.9829, 0.6677], ["O", 0.0744, 0.2471, 0.9052], ["O", 0.7601, 0.2801, 0.7467], ["O", 0.8572, 0.0328, 0.6597], ["Sr", 0.9165, 0.8291, 0.6393], ["O", 0.7263, 0.4218, 0.8552], ["Zr", 0.2748, 0.114, 0.8193], ["O", 0.1864, 0.8182, 0.9168], ["Zr", 0.0232, 0.1875, 0.6382], ["Zr", 0.4384, 0.5017, 0.7374], ["Zr", 0.7884, 0.1206, 0.7527], ["O", 0.8229, 0.6285, 0.6122], ["O", 0.0216, 0.2458, 0.7789], ["O", 0.6882, 0.8578, 0.6108], ["O", 0.5073, 0.306, 0.6566]]}, "definitions": "The barrier for holes is the channel's valence edge less the insulator's, and that for electrons is the insulator's conduction edge less the channel's. By our own rule, the glass's valence edge passes over one filled level for every 20 anions, which in oxides usually puts it 0.2 to 0.7 eV under the highest, and with nitrogen can put it further. Its conduction edge passes over up to as many empty levels that are spread over fewer than ten atoms.", "run_times": ["r²SCAN and HSE06 on the channel's crystal (4 atoms): 11 s on 16 vCPUs (Intel Xeon).", "melt, quench and vibrations of the glass with PET-MAD, 6 runs (100 atoms): 1,918 to 2,003 s each on 4 vCPUs (AMD EPYC).", "r²SCAN relaxation of the glass in the DFT code, 6 runs (100 atoms): 253 to 902 s each on 16 vCPUs (AMD EPYC, Intel Xeon).", "levels of the glass in the DFT code, once with HSE06 and twice with dielectric-dependent PBE0, 6 runs (100 atoms): 263 to 706 s each on 16 vCPUs (AMD EPYC, Intel Xeon).", "melt and quench of the insulator on the channel with PET-MAD, 10 runs (282 atoms): 787 to 1,663 s each on 16 vCPUs (AMD EPYC, Intel Xeon).", "r²SCAN relaxation of the stack in the DFT code, 10 runs (372 atoms): 418 to 1,068 s each on 16 vCPUs (AMD EPYC, Intel Xeon)."]}